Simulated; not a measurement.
{"formula": "Ba2PbAsP", "space_group": "P2_1/m", "property": "orbital make-up of the electronic states", "method": {"name": "r²SCAN+rVV10, with Löwdin's projections of the states", "program": "our DFT code", "known_error": "In our tests on 61 crystals, our DFT code and VASP agreed within 0.05 eV on a centre and 1 point on a share nine times in ten, but another choice of orbitals often changes a share by 10 to 60% of itself, and typically moves a centre by 0.1 eV, or by 0.3 for an early metal's d and 0.7 for a metal's p."}, "notes": ["Our DFT code projects the states on free atoms' orbitals, made orthogonal by Löwdin's method, and our own script averages over energy, so counts and shares are approximate.", "A shell's centre is the mean energy of the middle 80% of its filled states, over all its element's atoms, and its marks are the means around their 10% and 90% points. Its count includes its share of the bonds, so a formally empty shell has one too.", "Energies are from the valence-band top, and states are counted down to −17 eV. A shell may have gaps between its marks, so its centre is a mean and needn't be a level. Weight in a distant band can pull a mark far out, and the centre too.", "The shares of the highest filled and the lowest empty state are means over any states that are degenerate with them. Those within 0.3 eV can differ, since a flatter band nearby can outweigh that state.", "The rest of the states lies in shells that aren't named, such as most elements' outer s, or in no orbital, as between the atoms. Most metals' empty p shells aren't projected on, so their neighbours' counts and shares take in part of that weight.", "The empty d shell of Ba is projected on for the shares, and not for the counts.", "The d shell of Ba is wide enough to take in part of the neighbours' states, so its weight in the filled states can be too high.", "These states are calculated without spin–orbit coupling, which would split Ba 5p and Pb 6p.", "The remaining notes are on the crystal's structure and ground state.", "Without spin–orbit coupling, the gap in r²SCAN+rVV10 of a compound of Pb, Bi or Po can be far wider than the real one, as it is in PbTe and Bi₂Te₃."], "structure": {"cell": {"a": 9.068, "b": 4.451, "c": 9.159, "beta": 99.89}, "sites": [["Ba", "2e", 0.1526, 0.25, 0.3857], ["Ba", "2e", 0.295, 0.25, 0.9053], ["Pb", "2e", 0.5176, 0.25, 0.3613], ["As", "2e", 0.6366, 0.25, 0.8206], ["P", "2e", 0.806, 0.25, 0.347]], "relaxed_in": "r²SCAN+rVV10", "starting_structure": "a calculated one from the Alexandria database"}, "values": {"filled_shells": {"Ba 5p": {"electrons_per_atom": 6.0, "centre_eV": -13.55, "lower_mark_eV": -13.9, "upper_mark_eV": -12.9}, "Pb 6s": {"electrons_per_atom": 1.8, "centre_eV": -8.21, "lower_mark_eV": -10.7, "upper_mark_eV": -3.3}, "Pb 6p": {"electrons_per_atom": 2.3, "centre_eV": null, "lower_mark_eV": null, "upper_mark_eV": -1.1}, "As 4s": {"electrons_per_atom": 1.8, "centre_eV": -9.75, "lower_mark_eV": -11.1, "upper_mark_eV": -7.5}, "As 4p": {"electrons_per_atom": 4.4, "centre_eV": -1.58, "lower_mark_eV": -3.7, "upper_mark_eV": -0.6}, "P 3p": {"electrons_per_atom": 4.6, "centre_eV": -1.7, "lower_mark_eV": -3.8, "upper_mark_eV": -0.9}}, "shares_within_0.3_eV_of_the_valence_band_top_percent": {"As 4p": 41, "P 3p": 18, "Ba 5d": 16, "Pb 6s": 14, "Pb 6p": 6, "As 4s": 1, "the rest": 5}, "shares_within_0.3_eV_of_the_conduction_band_bottom_percent": {"Pb 6p": 27, "Ba 5d": 23, "As 4p": 14, "Pb 6s": 6, "As 4s": 6, "P 3p": 5, "the rest": 19}, "shares_of_the_highest_filled_state_percent": {"As 4p": 41, "P 3p": 26, "Pb 6s": 14, "Ba 5d": 11, "Pb 6p": 3, "As 4s": 1, "the rest": 4}, "shares_of_the_lowest_empty_state_percent": {"Pb 6p": 31, "Ba 5d": 21, "As 4p": 12, "Pb 6s": 7, "As 4s": 6, "P 3p": 3, "the rest": 19}}, "ground_state": {"method": "r²SCAN+rVV10", "program": "our DFT code", "energy_above_hull_meV_per_atom": 59, "magnetic_order": "none"}, "notes_on_the_results": {"notes": ["Part of Pb 6p lies far down, among the s bands, which pull its lower mark down to −10.0 eV, and can pull its centre too, which comes out at −3.23 eV, so neither is given as a value.", "The highest energy at which Ba 5p holds most of the states is −13.16 eV, and the next band begins 1.95 eV above that."]}, "run_times": {"this_property": ["Our DFT code, r²SCAN+rVV10 single point with density of states, 2 runs (10 atoms, 112 k-points, 546-point k-mesh for the density of states): 73 to 75 s each on 16 vCPUs (Intel Xeon).", "Of these, the runs added for the analysis of the shells (methods run: r²SCAN+rVV10) used 20 vCPU-minutes.", "Of these, the runs added for the analysis of the band edges (methods run: r²SCAN+rVV10) used 19 vCPU-minutes.", "A calculation may also rest on runs that weren't added for it."]}}